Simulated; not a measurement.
{"formula": "ZnTaO3F", "space_group": "P-1", "property": "doping limits", "method": {"name": "r²SCAN supercells of the charged native defects, at one k-point, corrected for their size, and set against HSE06's band edges", "program": "VASP 6.6.1, with our DFT code for the band edges and the permittivity, and pydefect 0.10.1 for the correction", "known_error": "Where two crystals' limits differed by 0.75 eV or more, the one with the lower value had reached the higher measured carrier density in 26 of 26 p-type pairs, mostly against three oxides, and 36 of 47 n-type ones, and in wide gaps the limits can be too hopeful by 0.7 eV or more."}, "notes": ["The limits are from vacancies of Zn, Ta, O and F; interstitial Zn, Ta, O and F; the antisites F on O, F on Zn, F on Ta, O on Zn, O on Ta, Zn on F, Zn on O, Ta on F, Ta on O, Ta on Zn, O on F and Zn on Ta. Net charges are in brackets, with any spin. With its electrons paired, each is taken at its usual charges, or, if it has none, at growing charges of both signs, up to one that is too great for it, and beyond 4 only as far as its ions' full charges lead. Unpaired electrons are tried where one of those states has a level for them. A listed state needn't be the defect's stable one anywhere in the gap, and at a high charge may include carriers that the host traps beside it. The supercell has 72 atoms, and its images lie 9.9 Å apart. There, at one mean-value k-point, away from Γ, VASP relaxed 178 defect structures with PBEsol, and then, with r²SCAN, each defect's best at each charge that it held. A relaxation stops, often at its first step in the second functional, once it is predicted to gain under 4 meV more in the first or 8 meV in the second, and that gain is counted. One that runs out of steps may have up to 50 meV left. The size correction (after Kumagai and Oba) uses a static permittivity of 8.0 to 17.6 by axis.", "A limit is the Fermi level at which the first of these native defects costs nothing, and says nothing of whether a dopant dissolves or is shallow. The growth may be as rich in F as the element is at 0 K, and isn't limited by the hot gas.", "The remaining notes are on the crystal's structure and ground state.", "In a wide-gap oxide of Ti, V, Nb, Ta, Mo or W, the gap in r²SCAN is typically 0 to 15% below the measured edge of absorption, by our tests."], "structure": {"cell": {"a": 3.788, "b": 6.655, "c": 6.503, "alpha": 69.05, "beta": 88.51, "gamma": 87.3}, "sites": [["Zn", "2i", 0.1253, 0.3488, 0.2076], ["Ta", "2i", 0.2494, 0.1603, 0.7856], ["O", "2i", 0.212, 0.384, 0.9021], ["O", "2i", 0.2431, 0.3097, 0.4955], ["O", "2i", 0.2504, 0.9191, 0.1417], ["F", "2i", 0.2679, 0.8665, 0.739]], "relaxed_in": "r²SCAN", "starting_structure": "a calculated one from the Open Quantum Materials Database"}, "values": {"host_band_gap_eV": 5.98, "p_type_limit_above_valence_band_eV": 2.44, "n_type_limit_below_conduction_band_eV": 1.4, "growth_for_these_limits": "the best for each doping", "are_only_lower_bounds": true}, "ground_state": {"method": "r²SCAN", "program": "our DFT code", "energy_above_hull_meV_per_atom": 33, "magnetic_order": "none"}, "notes_on_the_results": {"notes": ["Aligned by the mean electrostatic potential, HSE06's valence-band top lies 0.87 eV below r²SCAN's, and its conduction-band bottom 0.38 eV above r²SCAN's, whose gap is 4.72 eV with the supercell's settings. These values leave out spin–orbit coupling, which narrows the ground state's gap by 0.02 eV. HSE06 can make a gap this wide too narrow, and both limits too hopeful. In our tests the limits were up to 0.7 eV too hopeful in main-group oxides and nitrides, and the gaps fell shortest in salts, while those of titanates and a tantalate were about right. The chemical potentials are bounded by the crystal's competing phases, calculated in our DFT code with r²SCAN at 0 K, and by O₂ at 1000 K and 1 bar, with free energies from CODATA and the NIST-JANAF tables. Any lower form of its own formula is ignored. These energies put the crystal 33 meV per atom above its competing phases of other formulas, so it is taken as level with them, which narrows the chemical potentials' range or fixes them.", "p-type limit: 2.44 eV, counted from the valence-band top into the gap. With the Fermi level there, interstitial Zn (2+) costs nothing. This is with chemical potentials, counted from the elements at 0 K, of −2.23 eV for Zn, −8.16 eV for Ta, −1.10 eV for O and −2.77 eV for F, in equilibrium with O₂ gas at 1000 K and 1 bar, solid ZnF₂ from the Materials Project, solid ZnTa₂O₆ from the Materials Project and solid TaO₂F from our own calculations. The limit depends on how stable solid TaO₂F really is, for which only a predicted structure was used.", "In that growth, with the Fermi level at the valence-band top, the formation energies, in the order in which the donors would pin it, are −4.88 eV for interstitial Zn (2+), −2.21 eV for F on O (+), −6.39 eV for Ta on Zn (3+), −1.99 eV for the F vacancy (+), −3.74 eV for the O vacancy (2+), −7.00 eV for Zn on O (4+), −5.18 eV for Zn on F (3+), −8.19 eV for interstitial Ta (5+), −5.15 eV for interstitial Ta (4+, spin 1/2), −7.22 eV for Ta on F (6+), −2.20 eV for Zn on F (2+, spin 1/2), −2.15 eV for Ta on Zn (2+, spin 1/2), −3.19 eV for Zn on O (3+, spin 1/2), −6.92 eV for Ta on O (7+), −4.61 eV for Ta on F (5+, spin 1/2), −5.32 eV for Ta on O (6+, spin 1/2), −4.00 eV for Ta on O (5+), −2.22 eV for Ta on F (4+), −0.95 eV for Zn on O (2+), −1.36 eV for Ta on O (4+, spin 1/2), −0.66 eV for interstitial F (2+, spin 1/2), 1.35 eV for Ta on F (3+, spin 1/2), 1.37 eV for Ta on O (3+), 0.52 eV for interstitial Zn (+, spin 1/2), 0.66 eV for interstitial F (+), 0.78 eV for the O vacancy (+, spin 1/2), 1.30 eV for Zn on F (+), 2.69 eV for O on Zn (2+), 5.15 eV for Ta on F (2+), 5.19 eV for Ta on O (2+, spin 1/2), 3.39 eV for Zn on O (+, spin 1/2), 3.47 eV for O on Zn (+, spin 1/2), 5.75 eV for F on Zn (+, spin 1), 9.56 eV for O on Ta (+, spin 1), 9.66 eV for Ta on F (+, spin 1/2) and 9.70 eV for Ta on O (+). For a lower form of Ta on O (7+) there is only a rough estimate from PBEsol, by which it would pin the Fermi level later. Interstitial Zn (2+) has 4 O at 1.94 to 2.34 Å and 1 F at 2.05 Å, and 2 Zn atoms have moved 0.9 to 1.2 Å off their sites.", "n-type limit: 1.40 eV, counted from the conduction-band bottom into the gap. With the Fermi level there, O on F (−) costs nothing. This is with chemical potentials, counted from the elements at 0 K, of 0.00 eV for Zn, −2.59 eV for Ta, −3.33 eV for O and −3.89 eV for F, in equilibrium with elemental Zn, solid ZnF₂ from the Materials Project, solid ZnTa₂O₆ from the Materials Project and solid TaO₂F from our own calculations. The limit depends on how stable solid TaO₂F really is, for which only a predicted structure was used.", "In that growth, with the Fermi level at the conduction-band bottom, the formation energies, in the order in which the acceptors would pin it, are −1.40 eV for O on F (−), −2.50 eV for the Zn vacancy (2−), −1.95 eV for interstitial O (2−), −2.55 eV for Zn on Ta (3−), −2.41 eV for F on Zn (3−), −0.49 eV for interstitial F (−), −0.42 eV for the F vacancy (2−, spin 1/2), −0.15 eV for interstitial F (2−, spin 1/2), −0.12 eV for Zn on Ta (2−, spin 1/2), 0.12 eV for the F vacancy (−), 1.07 eV for Zn on O (4−), 1.41 eV for Zn on O (5−, spin 1/2), 1.18 eV for Zn on O (3−, spin 1/2), 1.13 eV for F on Zn (2−, spin 1/2), 2.01 eV for Zn on F (3−), 1.34 eV for Zn on O (2−), 2.71 eV for F on Ta (4−), 2.09 eV for Zn on F (2−, spin 1/2), 2.23 eV for O on Zn (2−), 4.32 eV for O on Ta (3−, spin 1), 4.47 eV for Ta on O (3−), 5.56 eV for F on Ta (3−, spin 1/2), 1.88 eV for interstitial O (−, spin 1/2), 1.89 eV for the Zn vacancy (−, spin 1/2), 4.54 eV for Ta on O (2−, spin 1/2), 2.34 eV for Zn on F (−), 2.59 eV for Zn on O (−, spin 1/2), 7.87 eV for O on Ta (2−, spin 1/2), 9.63 eV for F on Ta (2−, spin 1), 4.95 eV for F on Zn (−), 4.99 eV for Ta on O (−), 5.49 eV for O on Zn (−, spin 1/2) and 12.36 eV for O on Ta (−). Where a defect costs more at a greater charge, by these energies it never takes that charge with the Fermi level in the gap. For the Ta vacancy (5−), F on Ta (6−), O on Zn (4−), a lower form of O on Ta (−), O on Ta (5−), O on Ta (7−), O on Ta (4−), a lower form of Zn on F (−), Ta on F (2−), Ta on F (4−) and a lower form of Ta on O (2−, spin 1/2) there is only a rough estimate from PBEsol, by which each would pin the Fermi level later. O on F (−) has 2 Zn at 1.94 to 2.04 Å and 1 Ta at 1.94 Å, where F had 1 Zn at 2.05 Å and 1 Ta at 2.08 Å.", "F on Zn (3+), F on Zn (2+), F on Ta (2+), F on Ta (+), O on Zn (4+), O on Zn (3+), O on Ta (3+), O on Ta (2+) and Zn on F (4+) are left out, since each doesn't hold that charge here, and takes electrons from the valence band or from distant atoms. Interstitial O (3−) is left out, since it doesn't hold that charge here, and gives electrons to the conduction band or to distant atoms. F on Ta (−) is left out, since it gave no energy, so a limit may in truth lie deeper in the gap. Whether a defect holds a charge was tested only in PBEsol or r²SCAN, so a state that is left out might be held with the Fermi level between r²SCAN's band edge and HSE06's. A hole or an electron in a wide orbital that is made of a band's own states is taken to move with that band's edge from r²SCAN to HSE06. The formation energies above include that change, which is 0.38 eV for interstitial Zn (+, spin 1/2), 0.87 eV for O on Ta (+, spin 1) and 0.38 eV for interstitial F (2−, spin 1/2)."]}, "run_times": {"this_property": ["Our DFT code, r²SCAN single point (12 atoms, 54 k-points): 10 s on 4 vCPUs (AMD EPYC).", "Our DFT code, HSE06 single point with band energies (12 atoms, 45 k-points, bands at 8 k-points): 94 s on 16 vCPUs (AMD EPYC).", "Our DFT code, r²SCAN single point with band energies (12 atoms, 128 k-points, bands at 4 k-points): 14 s on 4 vCPUs (AMD EPYC).", "Our DFT code, r²SCAN DFPT Γ-point phonons, permittivity and Born charges with their ground state (12 atoms, 54 k-points, further k-points of its own for the field's response): 24 s on 16 vCPUs (AMD EPYC).", "pydefect, finite-size charge corrections, 251 runs: 2 to 4 s each on 4 vCPUs, summing to 11 min.", "Its runs, timed or not, include those on the perfect crystal, and any on an element, but not those behind its hull of competing phases."]}}